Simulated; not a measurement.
{"formula": "GaVF3", "space_group": "Pm-3m", "property": "phonon spectrum", "method": {"name": "harmonic phonons by finite displacements in r²SCAN+U", "program": "Our DFT code for the forces and phonopy 4.13 for the interpolation, with our own scripts for the force constants and sums", "known_error": "In our tests of r²SCAN, 11 of 136 crystals with a measured structure had an imaginary mode, and in 7 crystals whose lowest mode was at 20i to 73i cm⁻¹, VASP's lay within 9 cm⁻¹ of it."}, "notes": ["The force constants are from frozen waves at 5 distinct wavevectors, on a superlattice that is at least 11 Å across.", "The LO–TO splitting is from Born charges and ε∞ found by perturbation theory in our DFT code with PBEsol+U, on the crystal as relaxed in PBEsol+U, with a U of 2.4 eV on V, so the longitudinal modes and the highest frequency are less sure than the rest.", "The optical frequencies at Γ are without the shift of the longitudinal modes.", "The zone's boundary is listed only where a wave doubles the cell.", "The dispersion's lines are in the reciprocal axes of the conventional cell, and run from Γ up to the wave that doubles the primitive cell. A point with * is interpolated, which is least sure for the lowest branches, and can make a real mode imaginary. At ζ = 0 the longitudinal modes have their shift for that direction.", "A negative frequency is an imaginary one.", "The remaining notes are on the crystal's structure and ground state.", "In our tests on five chlorides and bromides, the gap in r²SCAN with a U was up to 1.5 eV too narrow. We have tested no fluoride, whose gap may be several eV too narrow.", "r²SCAN+U can choose the wrong magnetic order, or give one to a crystal that really has none."], "caution": "Some of these results are doubtful; see the notes after them.", "values": {"has_imaginary_modes": true, "most_imaginary_frequency_cm-1": -82, "most_imaginary_at": "M", "highest_frequency_cm-1": 540, "optical_frequencies_at_gamma_cm-1": [-67, -67, -67, 144, 144, 144, 169, 169, 169, 482, 482, 482], "highest_longitudinal_frequency_at_gamma_cm-1": 538, "frequencies_at_zone_boundary_cm-1": {"M": [-82, -38, 9, 9, 70, 70, 125, 125, 126, 187, 310, 310, 450, 481, 522], "R": [-82, -82, -82, -72, -72, -72, 119, 119, 119, 308, 308, 308, 449, 449, 538], "X": [-64, -64, 66, 66, 80, 80, 109, 150, 168, 168, 170, 336, 481, 481, 497]}, "dispersion_cm-1": {"(ζ, 0, 0)": {"ζ = 0": [-67, -67, 0, 0, 0, 108, 144, 144, 144, 169, 169, 201, 482, 482, 538], "ζ = 1/8*": [-66, -66, 15, 15, 56, 122, 140, 140, 145, 168, 168, 214, 482, 482, 536], "ζ = 1/4*": [-65, -65, 30, 30, 88, 125, 125, 147, 149, 167, 167, 255, 482, 482, 526], "ζ = 3/8*": [-64, -64, 48, 48, 101, 101, 104, 149, 165, 168, 168, 309, 482, 482, 509], "ζ = 1/2": [-64, -64, 66, 66, 80, 80, 109, 150, 168, 168, 170, 336, 481, 481, 497]}, "(ζ, ζ, 0)": {"ζ = 0": [-67, -67, 0, 0, 0, 108, 144, 144, 144, 169, 169, 201, 482, 482, 538], "ζ = 1/8*": [-66, -60, 21, 51, 63, 120, 136, 138, 144, 166, 184, 217, 479, 482, 537], "ζ = 1/4*": [-59, -53, 40, 62, 73, 114, 126, 142, 155, 157, 232, 254, 470, 483, 533], "ζ = 3/8*": [-68, -47, 29, 47, 58, 86, 124, 134, 138, 181, 285, 292, 457, 482, 526], "ζ = 1/2": [-82, -38, 9, 9, 70, 70, 125, 125, 126, 187, 310, 310, 450, 481, 522]}, "(ζ, ζ, ζ)": {"ζ = 0": [-67, -67, 0, 0, 0, 108, 144, 144, 144, 169, 169, 201, 482, 482, 538], "ζ = 1/8*": [-60, -60, 52, 52, 67, 119, 130, 140, 140, 182, 182, 220, 479, 479, 539], "ζ = 1/4": [-60, -60, 59, 62, 62, 86, 128, 128, 158, 228, 228, 251, 472, 472, 540], "ζ = 3/8*": [-70, -70, -50, -47, -47, -35, 121, 121, 142, 282, 282, 289, 459, 459, 540], "ζ = 1/2": [-82, -82, -82, -72, -72, -72, 119, 119, 119, 308, 308, 308, 449, 449, 538]}}, "density_of_states": {"bin_width_cm-1": 40, "percent_of_modes": [4, 14, 6, 17, 9, 4, 3, 6, 1, 0, 0, 10, 4, 6], "percent_imaginary": 16.9}, "mean_frequency_cm-1": null, "zero_point_energy_meV_per_atom": null, "vibrational_entropy_J_per_K_mol_atoms": null, "isochoric_heat_capacity_J_per_K_mol_atoms": null}, "structure": {"cell": {"a": 4.129}, "sites": [["Ga", "1a", 0, 0, 0], ["V", "1b", 0.5, 0.5, 0.5], ["F", "3c", 0, 0.5, 0.5]], "relaxed_in": "r²SCAN+U (U = 1 eV on V)", "starting_structure": "a calculated one from the Alexandria database"}, "ground_state": {"method": "r²SCAN+U", "program": "our DFT code", "energy_above_hull_meV_per_atom": 194, "magnetic_order": "antiferromagnetic"}, "notes_on_the_results": {"notes": ["There are imaginary modes at 5 of the 5 wavevectors that were calculated. The lowest calculated mode is 82i cm⁻¹ at M. It has 100% of its kinetic energy on F. F moves furthest. So the crystal would distort at 0 K, unless zero-point motion prevents it. Heat can make such a structure stable, which harmonic phonons can't show.", "The sums over the modes don't count as values, since they need every mode to be real. With every imaginary mode, which is 16.9% of all, taken as a real one of the same size, the sums over the zone give a mean frequency of 197 cm⁻¹, a zero-point energy of 36.7 meV per atom, and at 298 K an entropy of 36.7 and a heat capacity of 22.4 J/(K·mol of atoms). The lowest gap in the spectrum runs from 336 to 449 cm⁻¹.", "The forces are those of its calculated antiferromagnetic order at 0 K."]}, "run_times": {"this_property": ["Our DFT code, r²SCAN+U single point (10 atoms, 8×8×8 k-mesh, spin-polarised): 15 s on 4 vCPUs (Intel Xeon).", "Our DFT code, r²SCAN+U single point, 11 runs (spin-polarised): from 26 s (10 atoms, 8×8×8 k-mesh) to 2.1 min (20 atoms, 256 k-points) on 16 vCPUs (Intel Xeon), summing to 13 min.", "Our DFT code, PBEsol+U single point (10 atoms, 4×4×4 k-mesh, spin-polarised): 9 s on 4 vCPUs (Intel Xeon).", "Our DFT code, PBEsol+U relaxation, 2 runs (10 atoms, spin-polarised): 14 s (5×5×5 k-mesh, 5 steps) and 14 s (7×7×7 k-mesh, 2 steps) on 4 vCPUs (Intel Xeon).", "Our DFT code, PBEsol+U single point with band energies, 3 runs (10 atoms, 7×7×7 k-mesh, spin-polarised): from 13 s (bands at 12 k-points) to 19 s (bands at 48 k-points) on 4 vCPUs (Intel Xeon), summing to 50 s.", "Our DFT code, PBEsol+U DFPT permittivity and Born charges with their ground state (10 atoms, 6×6×6 k-mesh, further k-points of its own for the field's response, spin-polarised): 8 s on 16 vCPUs (AMD EPYC).", "phonopy, phonon spectrum and thermal properties from given force constants (5 atoms): 2 s on 4 vCPUs (AMD EPYC).", "phonopy, phonon density of states from given force constants (5 atoms): 2 s on 4 vCPUs (AMD EPYC).", "phonopy, phonon dispersion from given force constants (5 atoms): 2 s on 4 vCPUs (AMD EPYC).", "Together these used 3.6 vCPU-hours."]}}